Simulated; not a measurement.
{"formula": "Ba2CuF7", "space_group": "C2/c", "property": "relaxed structure and formation energy", "method": {"name": "r²SCAN", "program": "dft", "known_error": "On oxides and halides in our tests, it missed measured formation enthalpies by 0.07 eV per atom and volumes by 1% on average. Its competing phases and elements may have used one too. Put on one zero, their energies agreed within 0.13 meV per atom in nine of ten, but about one magnetic run in fifty ended in another state."}, "notes": ["A learned potential took the relaxation's first steps, and DFT finished it. No distortion of lower symmetry was looked for, except any that an order of spins or orbitals brings, so the crystal may be unstable against one.", "The hull is built from a list of measured and predicted phases of these elements, in the same method. Most of those were relaxed by a learned potential and then loosely by DFT, which in a few left the potential's cell as it was.", "In our tests the cohesive energies of 22 transition metals missed by 0.4 eV per atom on average, and a compound carries its elements' errors in proportion.", "A label such as F1 counts that element's sites, in the structure's order.", "The formation energy is relative to bcc Ba, fcc Cu and F₂ molecules.", "Our list of phases has no other structure of this formula, so none was compared.", "In our tests on oxides and fluorides of Cu or Ag that is beyond divalent, the gap in r²SCAN was typically 45 to 65% narrower than HSE06's, which may itself be too wide."], "structure": {"cell": {"a": 12.308, "b": 8.178, "c": 8.421, "beta": 131.87}, "sites": [["Ba", "8f", 0.1698, 0.0886, 0.0845], ["Cu", "4e", 0, 0.3724, 0.25], ["F", "4e", 0, 0.1081, 0.25], ["F", "8f", 0.0814, 0.3783, 0.14], ["F", "8f", 0.1308, 0.1762, 0.7474], ["F", "8f", 0.1779, 0.3977, 0.4998]], "relaxed_in": "r²SCAN", "before_relaxation": {"source": "a calculated one from the Alexandria database", "space_group": "C2/c", "cell": {"a": 12.611, "b": 8.319, "c": 8.586, "beta": 132.31}, "sites": [["Ba", "8f", 0.1712, 0.0883, 0.0844], ["Cu", "4e", 0, 0.3699, 0.25], ["F", "4e", 0, 0.1053, 0.25], ["F", "8f", 0.0813, 0.3756, 0.1411], ["F", "8f", 0.1331, 0.1755, 0.7506], ["F", "8f", 0.1784, 0.4007, 0.501]]}}, "values": {"formation_energy_eV_per_atom": -3.127, "energy_above_hull_meV_per_atom": 121, "cohesive_energy_eV_per_atom": 4.54, "band_gap_eV": 1.05, "gap_is_direct": false, "least_direct_gap_eV": 1.07, "density_g_per_cm3": 4.96, "volume_Å3_per_atom": 15.78, "magnetic_order": "none", "dimensions_of_bonding": 3, "is_polar": false, "nearest_neighbours_Å": {"Cu–F": 1.76, "Ba–F": 2.64}, "neighbours": {"Ba": "10 F at 2.64 to 3.20 Å", "Cu": "5 F (4 at 1.76 and 1 at 2.16 Å) [CuF₅ square pyramid]", "F1": "1 Cu at 2.16 Å and 4 Ba (2 at 2.65 and 2 at 3.20 Å)", "F2": "1 Cu at 1.76 Å and 2 Ba at 2.77 and 2.87 Å", "F3": "4 Ba at 2.64 to 2.87 Å", "F4": "1 Cu at 1.76 Å and 2 Ba at 2.65 and 2.87 Å"}, "shortest_distances_of_other_pairs_Å": {"Ba–Ba": 3.7, "Ba–Cu": 3.75}, "lowest_mixture_of_other_formulas": [{"formula": "Ba3Cu2F12", "space_group": "Pnnm", "share_of_atoms": 0.85, "formation_energy_eV_per_atom": -3.083, "structure_is_by_analogy": true}, {"formula": "BaF2", "space_group": "Fm-3m", "share_of_atoms": 0.15, "formation_energy_eV_per_atom": -4.183, "structure_is_from": "the Materials Project"}], "energy_above_that_mixture_meV_per_atom": 121}, "notes_on_the_results": {"notes": ["Through its 10 F, Ba shares faces with 4 Ba, edges with 3 Ba and 2 Cu, and corners with 3 Ba and 2 Cu. Through its 5 F, Cu shares edges with 4 Ba, and corners with 4 Ba.", "The relaxed crystal is itself among the listed phases, one from Alexandria.", "No lower state came from starting with parallel or opposed spins.", "The band gap is indirect, from Γ to the zone-boundary point k = (1, 0, 0). The least direct gap lies at a point near k = (0.11, 0.15, −0.11). Here k is in the reciprocal axes of the conventional cell."]}, "run_times": {"relaxation_and_ground_state": ["The learned potential PET-MAD, first guess at the structure, which DFT may not use (20 atoms): 12 s on 4 vCPUs (AMD EPYC).", "r²SCAN single point, 3 runs (20 atoms, 3×3×3 k-mesh): from 10 s (light settings) to 39 s (spin-polarised, light settings) on 4 vCPUs (AMD EPYC), summing to 79 s.", "r²SCAN single point (20 atoms, 5×5×5 k-mesh): 11 s on 16 vCPUs (AMD EPYC).", "r²SCAN relaxation (20 atoms, 3×3×3 k-mesh, 6 steps): 13 s on 16 vCPUs (AMD EPYC).", "r²SCAN single point with band energies, 2 runs (20 atoms, 3×3×3 k-mesh): 6 s (bands at 32 k-points) and 12 s (bands at 76 k-points) on 16 vCPUs (AMD EPYC).", "Together these used 17 vCPU-minutes."]}}